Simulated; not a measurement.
{"formula": "Cs4ZnSb2", "space_group": "R-3m", "property": "electric field gradients and quadrupole couplings", "method": {"name": "r²SCAN+rVV10", "program": "dft", "known_error": "In our tests on 74 crystals, 83 quadrupole couplings of various elements lay typically 10% from the measured ones, and within 25% four times in five, though small ones can be far off."}, "notes": ["The gradients are for atoms at rest. Vzz is the tensor's principal value of largest size. A coupling is the size of eQVzz/h, for the isotope's tabulated quadrupole moment Q (Stone, IAEA, INDC(NDS)-0833, 2021). A site's number counts its element's sites in the structure's order.", "Spin–orbit coupling is left out, which can move the gradients at and beside Sb. In our tests it moved some heavy elements' by next to nothing, and Bi's in Bi₂Se₃ by over half.", "The remaining notes are on the crystal's structure and ground state.", "The gap in r²SCAN+rVV10 is typically 20 to 30% too narrow, by our tests."], "structure": {"cell": {"a": 6.429, "c": 30.19}, "sites": [["Cs", "6c", 0, 0, 0.2076], ["Cs", "6c", 0, 0, 0.3693], ["Zn", "3a", 0, 0, 0], ["Sb", "6c", 0, 0, 0.0817]], "relaxed_in": "r²SCAN+rVV10", "starting_structure": "a calculated one from the Open Quantum Materials Database"}, "values": {"sites": {"Cs1": {"Vzz_1e21_V_per_m2": 1.02, "asymmetry": 0.0, "isotope": "133Cs", "quadrupole_coupling_size_MHz": 0.085, "highest_NQR_line_MHz": 0.018}, "Cs2": {"Vzz_1e21_V_per_m2": 7.8, "asymmetry": 0.0, "isotope": "133Cs", "quadrupole_coupling_size_MHz": 0.647, "highest_NQR_line_MHz": 0.139}, "Zn": {"Vzz_1e21_V_per_m2": -14.3, "asymmetry": 0.0, "isotope": "67Zn", "quadrupole_coupling_size_MHz": 42.0, "highest_NQR_line_MHz": 12.6}, "Sb": {"Vzz_1e21_V_per_m2": 10.3, "asymmetry": 0.0, "Vzz_axis": "along c (towards a neighbouring Zn)", "isotope": "121Sb", "quadrupole_coupling_size_MHz": 136, "highest_NQR_line_MHz": 40.7}}}, "ground_state": {"method": "r²SCAN+rVV10", "program": "dft", "energy_above_hull_meV_per_atom": 0, "magnetic_order": "none"}, "notes_on_the_results": {"notes": ["By Löwdin's projections, Sb's p orbital along the axis of Vzz holds 1.29 electrons, and the two across it 1.42 each on average. These counts move charge from anions to cations, so they compare only between sites with like neighbours, and to about 0.03 electron. In our tests an imbalance of under 0.2 electron followed the gradient poorly."]}, "run_times": {"this_property": ["r²SCAN+rVV10 single point with electric field gradients (7 atoms, 108 k-points): 31 s on 4 vCPUs (Intel Xeon).", "r²SCAN+rVV10 single point (7 atoms, 108 k-points): 35 s on 4 vCPUs (Intel Xeon).", "Together these used 4.4 vCPU-minutes."]}}